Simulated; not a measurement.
{"material": "amorphous SiO₂/largely crystalline HfO₂ with an oxide layer of Lu, at 3.6×10¹⁴ cations/cm²", "family": "thinner and thicker dipole layers between amorphous silica and largely crystalline hafnia", "design": {"dopant": "Lu", "codopant": null, "share": 50, "cations": 4}, "added_cations_1e14_per_cm2": {"Lu": 3.63}, "method": "Learned potentials made this structure. NEP89 quenched the two films, and PET-MAD relaxed them, and then, with every mass set to 25 u, melted the middle of the stack at 5000 K, held it at 3200 K for 4.5 ps, cooled it to 1400 K in 9 ps and then to 100 K, and relaxed it. r²SCAN at 500 eV (PAW, Γ point, dipole correction) then relaxed it for up to 12 steps, towards 0.12 eV/Å. Atoms tagged 0 stayed where the potentials put them, and those tagged 2 moved as one body. The undoped stacks' and crystalline oxides' values were calculated beforehand in the DFT code, with the same PAW files. A threshold shift is the vacuum step of a blank, which is the same stack with a layer of HfO₂, less this stack's. The blank's layer has as many cations as this one. What HSE06 adds to the blank is taken from a blank with eight. No cell was tested for whether bonds still join the silica to the hafnia.", "check_against_measurements": "At this dose the method failed its check. With La, Al and Y, mean shifts from the blank were 0.165 V off, where predicting no shift gives 0.166, though the three came out in the measured order. From the stack with no layer, which wasn't the check's zero, they were 0.05 V off. The measured values were interpolated or scaled from other doses, and the other elements and quantities are unchecked at this one. No measured shift was compared for Lu.", "limits": "There is no silicon channel, gate metal or fixed charge, and the layer was put at the interface by hand. The potentials have no explicit long-range electrostatics. PET-MAD's energies favour large dipoles more than r²SCAN's do, so it probably exaggerates differences between layers. The slab's free faces can set its gap. The melt's height is fixed by an assumed volume for each oxide, which the added thickness mostly repeats.", "note": "This is one small glass. Its step scatters from glass to glass by 0.6 to 1.2 V, depending on the layer, so only the mean of many is a prediction. A state's shares are as the DFT code divides it among the atoms, and another division would give other shares.", "zero_of_the_shifts": "The blank only adds HfO₂ to HfO₂, which should shift nothing, yet its vacuum step lies 0.21 ± 0.05 V from that of the stack with no layer, for an unknown cause. So the zero of these shifts is unsure by about that much, and those from the blank were mostly more negative than the measured ones. This layer's mean shift is negative from the blank and positive from the stack with no layer, so the calculation doesn't show which way it moves a threshold.", "threshold_shift_of_all_cells_V": {"mean": -0.047, "standard_error": 0.087, "cells": 128, "mean_from_the_stack_with_no_layer": 0.166}, "r2SCAN": {"vacuum_step_hafnia_less_silica_eV": 0.111, "slab_gap_eV": 3.352, "highest_filled_state_shares": {"O": 0.95, "Si": 0.0, "Hf": 0.05, "Lu": 0.0}, "lowest_empty_state_shares": {"O": 0.63, "Si": 0.05, "Hf": 0.19, "Lu": 0.13}, "threshold_shift_V": -0.402, "largest_force_left_eV_per_angstrom": 0.102, "dopants": {"Lu": {"effective_coordination_number": 4.87, "oxygen_bond_angstrom": 2.184, "share_of_its_oxygens_on_Si": 0.39, "share_of_its_oxygens_on_Hf": 0.72}}, "Si_O_Si_bridges": 40, "oxygens_on_one_Si": 16, "O_O_bonds": 0}, "structure_from_the_learned_potentials": {"cell_angstrom": [10.5, 10.5, 28.0], "elements": "O O O O Si O O Si O Si O Si O O O O O Si Si O O Si Si Si O Si O O O Si O O O Si Si O O O Si O Si O O Si O Si O O Si O O O O O Si O O O O O O Si O Si Si O O O Si O O Si O O Hf O O O O O Hf O Hf Hf O O O Hf Hf O Hf Hf O O Hf Hf O O O O O O O O O Hf O O Hf Hf O O O O O O O Hf O O O Hf Hf Hf O Hf Hf O O O Hf O O O Hf O O O Hf O Hf O Hf O O O O Lu Lu Lu O O Lu O", "tags": "1110101011001110101010100111111101010000011100000000000110011100111100011122121222121121222221111111221212212122121121211121112222122112211121221111111111", "positions_angstrom": [[2.335, 5.67, 11.596], [7.496, 8.244, 9.74], [7.884, 4.102, 11.306], [5.884, 2.443, 5.683], [8.323, 2.551, 11.591], [0.564, 1.267, 5.598], [2.05, 10.15, 11.422], [8.22, 1.629, 8.483], [8.732, 6.061, 9.686], [1.745, 5.288, 10.123], [4.979, 0.571, 7.448], [3.121, 4.092, 7.865], [6.349, 9.074, 11.748], [0.321, 9.09, 9.815], [9.986, 10.274, 11.999], [8.508, 2.124, 5.443], [9.559, 2.759, 12.683], [9.2, 8.319, 6.06], [1.34, 8.026, 9.157], [8.0, 7.351, 5.454], [5.598, 1.081, 9.978], [5.835, 0.018, 8.701], [6.534, 7.741, 10.936], [1.862, 1.843, 8.96], [3.276, 1.653, 5.814], [4.278, 7.823, 9.236], [8.467, 1.924, 10.078], [3.083, 5.004, 9.206], [0.826, 4.017, 10.441], [10.118, 9.685, 13.536], [9.734, 5.822, 12.256], [0.902, 6.507, 9.47], [7.012, 6.582, 7.731], [9.754, 6.519, 13.81], [3.934, 6.487, 6.352], [2.831, 8.178, 9.798], [9.583, 1.3, 7.68], [5.411, 6.386, 5.658], [4.66, 1.943, 6.632], [0.157, 7.94, 5.411], [6.974, 6.236, 6.13], [4.358, 1.175, 12.196], [3.147, 1.986, 9.917], [8.45, 5.598, 11.222], [1.915, 0.639, 7.868], [9.534, 1.0, 6.076], [1.792, 3.168, 7.997], [2.84, 7.321, 5.493], [8.152, 7.243, 8.691], [7.395, 0.229, 8.295], [2.162, 9.77, 5.607], [4.149, 7.168, 7.794], [7.429, 4.682, 5.811], [3.195, 5.057, 6.577], [1.643, 8.293, 5.99], [7.415, 10.267, 17.191], [5.106, 7.037, 10.453], [9.048, 9.944, 5.809], [7.467, 2.858, 7.725], [7.224, 6.547, 11.788], [4.827, 3.534, 11.279], [3.922, 0.412, 16.767], [4.41, 3.12, 7.722], [1.981, 0.748, 6.223], [4.505, 2.046, 10.788], [0.67, 1.288, 9.975], [5.21, 9.118, 9.064], [8.545, 3.67, 16.362], [7.337, 3.072, 6.117], [9.196, 7.953, 7.663], [1.437, 8.235, 7.587], [0.599, 10.372, 10.776], [1.934, 2.075, 13.155], [4.231, 9.472, 13.477], [2.236, 0.5, 22.162], [0.484, 6.899, 22.586], [0.726, 6.132, 14.384], [2.24, 9.747, 20.577], [7.456, 3.078, 18.925], [5.737, 9.754, 20.574], [9.235, 0.501, 22.159], [5.737, 7.227, 20.775], [9.215, 4.023, 18.333], [5.736, 0.504, 22.158], [2.534, 10.416, 17.373], [7.958, 5.771, 17.962], [5.736, 1.977, 20.768], [5.992, 0.115, 12.797], [7.488, 8.341, 21.057], [7.487, 4.458, 22.531], [5.736, 5.753, 22.162], [0.488, 3.086, 21.06], [3.988, 4.458, 22.534], [0.6, 8.293, 18.853], [7.982, 9.146, 15.759], [7.322, 5.477, 16.16], [7.286, 1.658, 12.501], [4.986, 1.193, 17.772], [2.631, 4.248, 16.381], [10.44, 5.648, 18.253], [0.486, 4.456, 22.531], [9.237, 7.222, 20.765], [0.42, 3.158, 18.855], [7.49, 6.901, 22.584], [3.879, 3.49, 18.927], [7.487, 3.091, 21.057], [2.236, 7.219, 20.771], [9.149, 0.032, 14.58], [3.985, 8.339, 21.061], [9.349, 7.334, 18.402], [7.487, 9.709, 22.532], [0.485, 9.706, 22.528], [7.436, 8.298, 18.927], [2.237, 1.97, 20.77], [2.982, 8.074, 15.763], [5.78, 4.279, 16.582], [3.984, 6.899, 22.589], [5.979, 9.553, 18.455], [9.238, 1.972, 20.77], [1.128, 9.771, 14.037], [4.17, 8.492, 18.873], [2.411, 8.447, 17.909], [3.986, 3.09, 21.059], [4.847, 8.285, 14.97], [8.534, 5.8, 14.556], [2.384, 2.795, 15.062], [2.236, 5.75, 22.163], [5.736, 4.505, 20.576], [3.986, 1.65, 22.586], [3.988, 9.708, 22.535], [2.534, 6.064, 15.377], [7.485, 1.651, 22.583], [9.234, 9.75, 20.574], [6.504, 9.722, 14.459], [5.599, 3.121, 18.159], [9.237, 4.499, 20.573], [0.486, 1.648, 22.589], [0.509, 2.605, 15.386], [2.659, 0.198, 13.153], [2.379, 6.477, 17.429], [9.236, 5.752, 22.157], [6.605, 7.471, 15.84], [0.487, 8.336, 21.057], [2.239, 4.498, 20.578], [4.877, 9.575, 16.604], [4.319, 6.444, 14.239], [9.493, 8.15, 13.665], [0.939, 3.959, 12.508], [4.194, 5.225, 12.357], [1.995, 4.611, 18.441], [9.349, 7.979, 16.573], [3.635, 1.2, 15.355], [9.146, 2.269, 14.805], [2.782, 4.39, 13.836]]}, "structure_after_r2SCAN": {"cell_angstrom": [10.5, 10.5, 28.0], "elements": "O O O O Si O O Si O Si O Si O O O O O Si Si O O Si Si Si O Si O O O Si O O O Si Si O O O Si O Si O O Si O Si O O Si O O O O O Si O O O O O O Si O Si Si O O O Si O O Si O O Hf O O O O O Hf O Hf Hf O O O Hf Hf O Hf Hf O O Hf Hf O O O O O O O O O Hf O O Hf Hf O O O O O O O Hf O O O Hf Hf Hf O Hf Hf O O O Hf O O O Hf O O O Hf O Hf O Hf O O O O Lu Lu Lu O O Lu O", "tags": "1110101011001110101010100111111101010000011100000000000110011100111100011122121222121121222221111111221212212122121121211121112222122112211121221111111111", "positions_angstrom": [[2.363, 5.761, 11.552], [7.508, 8.266, 9.716], [7.885, 4.146, 11.298], [5.884, 2.443, 5.683], [8.352, 2.603, 11.562], [0.564, 1.267, 5.598], [2.111, 10.192, 11.382], [8.22, 1.629, 8.483], [8.738, 6.067, 9.666], [1.756, 5.317, 10.113], [4.979, 0.571, 7.448], [3.121, 4.092, 7.865], [6.307, 9.113, 11.67], [0.341, 9.108, 9.818], [10.046, 10.326, 11.99], [8.508, 2.124, 5.443], [9.617, 2.809, 12.595], [9.2, 8.319, 6.06], [1.341, 8.034, 9.158], [8.0, 7.351, 5.454], [5.618, 1.084, 9.966], [5.835, 0.018, 8.701], [6.542, 7.768, 10.909], [1.862, 1.843, 8.96], [3.276, 1.653, 5.814], [4.274, 7.831, 9.23], [8.473, 1.952, 10.062], [3.088, 5.02, 9.189], [0.864, 4.043, 10.459], [10.212, 9.729, 13.512], [9.773, 5.878, 12.186], [0.9, 6.513, 9.434], [7.012, 6.582, 7.731], [9.827, 6.57, 13.737], [3.934, 6.487, 6.352], [2.834, 8.188, 9.794], [9.583, 1.3, 7.68], [5.411, 6.386, 5.658], [4.66, 1.943, 6.632], [0.157, 7.94, 5.411], [6.974, 6.236, 6.13], [4.417, 1.267, 12.171], [3.167, 1.975, 9.888], [8.465, 5.634, 11.208], [1.915, 0.639, 7.868], [9.534, 1.0, 6.076], [1.792, 3.168, 7.997], [2.84, 7.321, 5.493], [8.152, 7.243, 8.691], [7.395, 0.229, 8.295], [2.162, 9.77, 5.607], [4.149, 7.168, 7.794], [7.429, 4.682, 5.811], [3.195, 5.057, 6.577], [1.643, 8.293, 5.99], [7.516, 10.302, 17.09], [5.122, 7.036, 10.426], [9.048, 9.944, 5.809], [7.467, 2.858, 7.725], [7.246, 6.594, 11.775], [4.875, 3.588, 11.149], [4.032, 0.484, 16.654], [4.41, 3.12, 7.722], [1.981, 0.748, 6.223], [4.53, 2.084, 10.744], [0.668, 1.305, 9.955], [5.21, 9.115, 9.037], [8.583, 3.7, 16.22], [7.337, 3.072, 6.117], [9.196, 7.953, 7.663], [1.437, 8.235, 7.587], [0.646, 10.397, 10.766], [2.003, 2.127, 13.069], [4.317, 9.569, 13.425], [2.336, 0.429, 21.978], [0.584, 6.828, 22.402], [0.809, 6.145, 14.255], [2.34, 9.676, 20.393], [7.576, 3.035, 18.762], [5.837, 9.683, 20.39], [9.335, 0.43, 21.976], [5.836, 7.156, 20.591], [9.316, 4.004, 18.187], [5.836, 0.433, 21.974], [2.655, 10.47, 17.276], [8.04, 5.76, 17.864], [5.836, 1.906, 20.584], [6.04, 0.162, 12.735], [7.587, 8.27, 20.874], [7.587, 4.387, 22.347], [5.836, 5.682, 21.979], [0.588, 3.015, 20.876], [4.088, 4.386, 22.35], [0.682, 8.283, 18.693], [8.073, 9.175, 15.677], [7.392, 5.528, 16.072], [7.335, 1.726, 12.498], [5.102, 1.291, 17.604], [2.793, 4.323, 16.246], [10.535, 5.635, 18.094], [0.586, 4.385, 22.347], [9.337, 7.151, 20.581], [0.525, 3.133, 18.656], [7.589, 6.83, 22.401], [3.943, 3.469, 18.763], [7.587, 3.02, 20.873], [2.336, 7.148, 20.588], [9.265, 0.079, 14.558], [4.085, 8.268, 20.878], [9.448, 7.317, 18.252], [7.587, 9.637, 22.349], [0.585, 9.635, 22.344], [7.52, 8.257, 18.745], [2.336, 1.898, 20.586], [3.092, 8.129, 15.647], [5.843, 4.353, 16.457], [4.084, 6.828, 22.406], [6.076, 9.524, 18.312], [9.338, 1.901, 20.586], [1.222, 9.81, 14.006], [4.284, 8.452, 18.694], [2.498, 8.502, 17.799], [4.086, 3.019, 20.875], [4.955, 8.333, 14.868], [8.596, 5.861, 14.459], [2.487, 2.878, 14.956], [2.336, 5.679, 21.979], [5.836, 4.434, 20.392], [4.086, 1.578, 22.402], [4.088, 9.637, 22.351], [2.64, 6.136, 15.261], [7.585, 1.58, 22.399], [9.334, 9.679, 20.391], [6.642, 9.718, 14.325], [5.701, 3.209, 18.055], [9.337, 4.428, 20.39], [0.586, 1.576, 22.405], [0.567, 2.904, 15.123], [2.726, 0.267, 13.112], [2.435, 6.539, 17.284], [9.336, 5.681, 21.973], [6.669, 7.524, 15.797], [0.587, 8.265, 20.873], [2.339, 4.427, 20.394], [4.985, 9.657, 16.456], [4.419, 6.516, 14.096], [9.593, 8.197, 13.585], [0.972, 4.047, 12.545], [4.257, 5.294, 12.241], [2.08, 4.639, 18.287], [9.436, 7.962, 16.422], [3.691, 1.245, 15.231], [9.196, 2.319, 14.701], [2.902, 4.439, 13.727]]}, "run_times": ["melt and quench of 2 cells with the learned potential PET-MAD, 64 runs (154 atoms): 1,735 to 4,875 s each on 4 vCPUs (AMD EPYC, Intel Xeon).", "r²SCAN relaxation, 128 runs (154 atoms): 93 to 988 s each on 16 vCPUs (AMD EPYC, Intel Xeon).", "HSE06 single point, 4 runs (154 atoms): 385 to 633 s each on 16 vCPUs (AMD EPYC, Intel Xeon)."]}